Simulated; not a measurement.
{"formula": "CuZrTiO5", "space_group": "P2_12_12_1", "property": "refractive index and optical absorption", "method": {"name": "r²SCAN by independent particles, moved to HSE06's gap, without excitons, local fields, phonons or spin–orbit coupling", "program": "dft", "known_error": "We have no test on magnets, and in our tests on 54 other crystals with direct gaps over 1.2 eV, it missed the refractive index measured below the gap by 3% on average."}, "notes": ["The onsets share the error of HSE06's gap. In our tests on nine magnetic oxides of copper, HSE06's gap was always wider than the measured one, by 1.4 eV on average.", "The remaining notes are on the crystal's structure and ground state.", "r²SCAN can choose the wrong magnetic order, or give one to a crystal that really has none."], "caution": "Some of these results are doubtful; see the notes after them.", "structure": {"cell": {"a": 3.591, "b": 6.725, "c": 14.679}, "sites": [["Cu", "4a", 0.0011, 0.0911, 0.2544], ["Zr", "4a", 0.0859, 0.1691, 0.9037], ["Ti", "4a", 0.1048, 0.6509, 0.9249], ["O", "4a", 0.0803, 0.3363, 0.1899], ["O", "4a", 0.0904, 0.3835, 0.016], ["O", "4a", 0.1047, 0.8488, 0.0376], ["O", "4a", 0.1152, 0.447, 0.8401], ["O", "4a", 0.1188, 0.8714, 0.851]], "relaxed_in": "r²SCAN", "starting_structure": "a measured one from the Crystallography Open Database"}, "values": {"refractive_index_at_long_wavelengths": 2.15, "electronic_permittivity": 4.6, "refractive_index_at_589_nm": 2.2, "refractive_index_at_589_nm_by_polarisation": {"along a": 2.16, "along b": 2.29, "along c": 2.15}, "birefringence_at_long_wavelengths": 0.117, "birefringence_at_589_nm": 0.138, "abbe_number": 27, "onset_of_direct_absorption_at_1_per_μm_eV": 3.91, "onset_above_band_gap_eV": 0.16, "onset_of_direct_absorption_at_10_per_μm_eV": 3.95, "direct_absorption_at_589_nm_per_μm": 0, "efficiency_of_an_ideal_solar_cell_0.5_μm_thick_by_direct_absorption_percent": 0.1}, "ground_state": {"method": "r²SCAN", "program": "dft", "energy_above_hull_meV_per_atom": 28, "magnetic_order": "antiferromagnetic"}, "notes_on_the_results": {"notes": ["Every transition is moved up by 2.25 eV, which makes the least direct gap 3.88 eV, as in HSE06. The band gap in HSE06 is 3.75 eV, and without phonons nothing is absorbed between the two.", "The transition across r²SCAN's least direct gap, at Γ, is forbidden or nearly so: its Kane energy 2|p|²/m is under 0.01 eV. The first transition at that point whose mean Kane energy is 1 eV or more lies 2.33 eV higher. But absorption is strong just above that gap, so the transition across the least direct gap doesn't describe the edge.", "The polarisations' onsets lie close together: their spread, from where one reaches 1 per μm to where all do, is 0.04 eV.", "Up to 11 eV, the mean ε₂, smoothed, has peaks of 2.2 at 4.0 eV, 2.6 at 5.4 eV and 4.7 at 7.3 eV.", "The shift exceeds the gap that it corrects, so the strength of the absorption near the edge is uncertain. Where that absorption is strong, the index is uncertain too, even at long wavelengths. In a magnet one shift for all transitions is crude, and those within an ion's own shell, which colour many such crystals, are missing.", "The remaining notes are on the crystal's structure and ground state.", "Without a U, the gap in r²SCAN of a compound with moments on an open d shell can be several times too narrow."]}, "run_times": {"this_property": ["HSE06 single point with band energies (32 atoms, 30 k-points, bands at 8 k-points, spin-polarised): 4.7 min on 16 vCPUs (AMD EPYC).", "r²SCAN single point with independent-particle optics, 2 runs (32 atoms, 112 k-points, spin-polarised): 2.8 min (1 k-point for the optics, 83 empty bands) and 26 min (123 empty bands) on 16 vCPUs (AMD EPYC).", "Together these used 8.9 vCPU-hours."]}}